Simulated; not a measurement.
{"formula": "Sr2ErRuO6", "space_group": "P2_1/c", "property": "electric field gradients and quadrupole couplings", "method": {"name": "r²SCAN", "program": "our DFT code", "known_error": "In our tests on 74 crystals, none a known magnet or with a U, 83 quadrupole couplings lay typically 10% from the measured ones, but small ones can be far off, and in four salts with nearly degenerate d orbitals Fe's Mössbauer splittings were mostly 1.6 to 3 times too large."}, "notes": ["The gradients are for atoms at rest. Vzz is the tensor's principal value of largest size. A coupling is the size of eQVzz/h, for the isotope's tabulated quadrupole moment Q (Stone, IAEA, INDC(NDS)-0833, 2021). A site's number counts its element's sites in the structure's order.", "The gradients are those of the magnetic state, whose order, uneven filling of the orbitals or slight distortion can give a site a gradient or an asymmetry that the structure's symmetry forbids. Where it makes a site's atoms differ, the largest is given. An NQR line leaves out the hyperfine field of that order, which would split it.", "Any hyperfine field from the 4f moments of Er is left out.", "The remaining notes are on the crystal's structure and ground state.", "Er is calculated as trivalent, with its 4f electrons held in the core, so their moment and levels are left out. Its PAW file is pslibrary's, regenerated with an added f projector that was set by agreement with VASP.", "r²SCAN can choose the wrong magnetic order, or give one to a crystal that really has none."], "caution": "Some of these results are doubtful; see the notes after them.", "structure": {"cell": {"a": 5.748, "b": 5.774, "c": 9.936, "beta": 125.05}, "sites": [["Sr", "4e", 0.2574, 0.0308, 0.7507], ["Er", "2a", 0, 0, 0], ["Ru", "2d", 0.5, 0, 0.5], ["O", "4e", 0.1966, 0.015, 0.2651], ["O", "4e", 0.268, 0.7031, 0.0357], ["O", "4e", 0.3362, 0.2306, 0.0369]], "relaxed_in": "r²SCAN", "starting_structure": "a measured one from the Crystallography Open Database"}, "values": {"sites": {"Sr": {"Vzz_1e21_V_per_m2": -4.2, "asymmetry": 0.53, "isotope": "87Sr", "quadrupole_coupling_size_MHz": 31.0, "highest_NQR_line_MHz": 5.05}, "Er": {"Vzz_1e21_V_per_m2": null}, "Ru": {"Vzz_1e21_V_per_m2": 0.44, "asymmetry": 0.97, "isotope": "101Ru", "quadrupole_coupling_size_MHz": 4.9, "highest_NQR_line_MHz": 1.3}, "O1": {"Vzz_1e21_V_per_m2": 5.54, "asymmetry": 0.2, "Vzz_axis": "towards a neighbouring Ru", "isotope": "17O", "quadrupole_coupling_size_MHz": 3.43, "highest_NQR_line_MHz": 1.02}, "O2": {"Vzz_1e21_V_per_m2": 5.46, "asymmetry": 0.26, "Vzz_axis": "towards a neighbouring Ru", "isotope": "17O", "quadrupole_coupling_size_MHz": 3.38, "highest_NQR_line_MHz": 1.0}, "O3": {"Vzz_1e21_V_per_m2": 5.59, "asymmetry": 0.28, "Vzz_axis": "towards a neighbouring Ru", "isotope": "17O", "quadrupole_coupling_size_MHz": 3.46, "highest_NQR_line_MHz": 1.02}}}, "ground_state": {"method": "r²SCAN", "program": "our DFT code", "energy_above_hull_meV_per_atom": 0, "magnetic_order_without_4f_moments": "antiferromagnetic"}, "notes_on_the_results": {"notes": ["In 10²¹ V/m², Vzz comes out as +1.81 (asymmetry 0.59) at Er. That isn't given as a value, since the 4f electrons are frozen as a round shell, which leaves out their own gradient.", "By Löwdin's projections, O1's p orbital along the axis of Vzz holds 1.55 electrons, and the two across it 1.70 each on average; O2's p orbital along the axis of Vzz holds 1.55 electrons, and the two across it 1.70 each on average; O3's p orbital along the axis of Vzz holds 1.55 electrons, and the two across it 1.70 each on average. These counts move charge from anions to cations, so they compare only between sites with like neighbours, and to about 0.03 electron. In our tests an imbalance of under 0.2 electron followed the gradient poorly.", "Where the asymmetry is near 1, Vzz's sign and axis say little.", "The remaining notes are on the crystal's structure and ground state.", "Without a U, the gap in r²SCAN of a compound with moments on an open d shell can be several times too narrow.", "The ground state leaves out spin–orbit coupling, which is strong on Ru, and can change or remove the moments, and with them the order and any gap."]}, "run_times": {"this_property": ["Our DFT code, r²SCAN single point with electric field gradients (20 atoms, 150 k-points, spin-polarised): 42 s on 16 vCPUs (AMD EPYC).", "Our DFT code, r²SCAN single point (20 atoms, 150 k-points, spin-polarised): 61 s on 16 vCPUs (AMD EPYC).", "Together these used 27 vCPU-minutes."]}}